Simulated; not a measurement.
{"formula": "CsAsPo2", "space_group": "R-3m", "property": "relaxed structure and formation energy", "method": {"name": "r²SCAN+rVV10", "program": "our DFT code", "known_error": "On compounds with a large volume per atom in our tests, it missed measured formation enthalpies by 0.06 eV per atom and volumes by 1.7% on average."}, "notes": ["A learned potential took the relaxation's first steps, and DFT finished it. No distortion of lower symmetry was looked for, except any that an order of spins or orbitals brings, so the crystal may be unstable against one.", "The hull is built from a list of measured and predicted phases of these elements, in the same method. Most of those were relaxed by a learned potential and then loosely by DFT, which in a few left the potential's cell as it was.", "Without spin–orbit coupling, which lowers free atoms of Tl, Pb, Bi and Po, the cohesive energy is too high.", "The density takes Po's mass number as 209.", "Nearly all the compounds of Po from which the hull is built are copies of like elements' compounds, so a missing competing phase is likelier than usual.", "Polonium has no stable isotope, so this crystal is radioactive.", "Without spin–orbit coupling, the gap in r²SCAN+rVV10 of a compound of Pb, Bi or Po can be far wider than the real one, as it is in PbTe and Bi₂Te₃.", "With spin–orbit coupling a gap in r²SCAN+rVV10 is usually too narrow, so it needn't be nearer the real one than the gap without."], "caution": "Some of these results are doubtful; see the notes after them.", "structure": {"cell": {"a": 4.388, "c": 27.224}, "sites": [["Cs", "3a", 0, 0, 0], ["As", "3b", 0, 0, 0.5], ["Po", "6c", 0, 0, 0.2263]], "relaxed_in": "r²SCAN+rVV10", "before_relaxation": {"source": "a guess, made by putting other elements into a structure that a learned potential had relaxed, and scaling its cell", "space_group": "R-3m", "cell": {"a": 4.68, "c": 26.962}, "sites": [["Cs", "3a", 0, 0, 0], ["As", "3b", 0, 0, 0.5], ["Po", "6c", 0, 0, 0.231]]}}, "values": {"formation_energy_eV_per_atom": -0.34, "energy_above_hull_meV_per_atom": 182, "cohesive_energy_eV_per_atom": 2.52, "band_gap_eV": 0.29, "gap_is_direct": false, "least_direct_gap_eV": 0.5, "density_g_per_cm3": 6.87, "volume_Å3_per_atom": 37.83, "magnetic_order": "none", "formation_energy_with_spin_orbit_eV_per_atom": -0.296, "band_gap_with_spin_orbit_eV": 0.0, "states_at_fermi_level_with_spin_orbit_per_eV_per_atom": 0.008, "dimensions_of_bonding": 3, "is_polar": false, "nearest_neighbours_Å": {"As–Po": 3.01, "Cs–Po": 3.86}, "neighbours": {"Cs": "6 Po at 3.86 Å and 6 Cs at 4.39 Å [cuboctahedron]", "As": "6 Po at 3.01 Å [AsPo₆ octahedron, angles 86 to 94°]", "Po": "3 As at 3.01 Å and 3 Cs at 3.86 Å"}, "lowest_mixture_of_other_formulas": [{"formula": "Cs2Po5", "space_group": "Cmcm", "share_of_atoms": 0.438, "formation_energy_eV_per_atom": -0.605, "structure_is_by_analogy": true}, {"formula": "Cs2Po3", "space_group": "Pnma", "share_of_atoms": 0.312, "formation_energy_eV_per_atom": -0.822, "structure_is_by_analogy": true}, {"formula": "As", "share_of_atoms": 0.25}], "energy_above_that_mixture_meV_per_atom": 182}, "notes_on_the_results": {"notes": ["The values with spin–orbit coupling rest on a further run, with no atom moved. All the others leave it out. In our tests on six compounds, our DFT code and VASP differed by 0.01 eV per atom on average in the coupling's effect on the formation energy. The states at the Fermi level that it has with the coupling are averaged over about 0.1 eV, and the mesh of k-points doesn't resolve so few.", "With a gap as narrow as this crystal's, r²SCAN+rVV10 can put the wrong valley lowest, as it does in Ge.", "Through its 3 As, Po shares edges with 3 Po, and corners with 9 Po (Po–As–Po 94 to 180°). That count leaves out Cs.", "The formation energy is relative to bcc Cs, grey As and simple cubic Po.", "Another structure of this formula, one built by analogy with a form of CsAsTe₂, in space group P2_1/c, lies 83 meV per atom below the crystal. That structure has a formation energy of −0.423 eV per atom and 40.5 Å³ per atom, and is listed with 16 atoms in its primitive cell. On its own mesh of k-points, that structure's gap is 0.5 eV in r²SCAN+rVV10 (a full calculation, which looks between those k-points, may find it up to 1 eV narrower, or closed).", "No moments survive from a start with parallel spins.", "The band gap is indirect, from a point near k = (0.09, 0.09, 0) to the zone-boundary point k = (0, 0, 1.5). The least direct gap lies at the zone-boundary point k = (0, 0, 1.5). Here k is in the reciprocal axes of the conventional cell.", "With spin–orbit coupling any gap is at most 0.02 eV."]}, "run_times": {"relaxation_and_ground_state": ["The learned potential PET-MAD, first guess at the structure, which DFT may not use (4 atoms): 9 s on 4 vCPUs (AMD EPYC).", "Our DFT code, r²SCAN+rVV10 single point, 4 runs (4 atoms): from 4 s (100 k-points, light settings) to 27 s (50 k-points, spin-polarised) on 4 vCPUs, summing to 52 s.", "Our DFT code, r²SCAN+rVV10 relaxation, 2 runs (4 atoms): 88 s (196 k-points, 13 steps) and 2.5 min (338 k-points, 9 steps) on 4 vCPUs.", "Our DFT code, r²SCAN+rVV10 single point with band energies, 2 runs (4 atoms, 196 k-points): 25 s (bands at 29 k-points) and 28 s (bands at 89 k-points) on 4 vCPUs (Intel Xeon).", "Our DFT code, r²SCAN+rVV10+SOC single point with band energies (4 atoms, 100 k-points, bands at 10 k-points): 67 s on 4 vCPUs (Intel Xeon).", "Our DFT code, r²SCAN+rVV10+SOC single point with density of states (4 atoms, 1,323 k-points): 1.7 min on 16 vCPUs (Intel Xeon).", "Together these used 55 vCPU-minutes."]}}